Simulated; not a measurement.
{"formula": "Na4MgGe2Se6", "space_group": "C2", "property": "Pockels effect", "method": {"name": "r²SCAN perturbation theory for χ⁽²⁾, the Raman tensors, the Born charges and the vibrations at Γ, in a clamped cell at 0 K and at low optical frequency", "program": "The DFT code, with our own scripts for combining those by Veithen, Gonze and Ghosez's formula", "known_error": "In our tests on ten bulk crystals with gaps over 1.5 eV in r²SCAN, a main entry was typically 16% from the measured one and 0.6 to 1.3 times it, but three or four times off against films of AlN and GaN, and other entries were rougher."}, "notes": ["r is in Voigt's notation, with x along a, y along b and z normal to both. Symmetry gives the entries that aren't listed, and all change sign in the inverted crystal.", "Each largest value is over all polarisations of the light and directions of the field. The field's sense, which isn't given, is the one that makes r positive, and its parts' signs follow that.", "A field E changes the refractive index n by −n³rE/2.", "The electrons' and the ions' parts are given for the six largest entries only.", "The remaining notes are on the crystal's structure and ground state.", "The gap in r²SCAN is typically 20 to 30% too narrow, by our tests."], "structure": {"cell": {"a": 7.74, "b": 11.987, "c": 7.103, "beta": 106.85}, "sites": [["Na", "2a", 0, 0, 0], ["Na", "2a", 0, 0.3093, 0], ["Na", "2a", 0, 0.6753, 0], ["Na", "2b", 0, 0.8465, 0.5], ["Mg", "2b", 0, 0.485, 0.5], ["Ge", "4c", 0.1627, 0.1617, 0.5562], ["Se", "4c", 0.2255, 0.504, 0.2507], ["Se", "4c", 0.2292, 0.6507, 0.7207], ["Se", "4c", 0.2326, 0.3313, 0.7354]], "relaxed_in": "r²SCAN", "starting_structure": "a calculated one from the Materials Project"}, "values": {"largest_r_pm_per_V": 1.53, "largest_n3r_pm_per_V": 19.4, "largest_n3r_over_the_permittivity_along_the_field_pm_per_V": 1.73, "of_the_largest_r": {"light_polarised": "along b", "field": "along b", "electrons_part_pm_per_V": 1.6, "ions_part_pm_per_V": -0.07, "clamped_permittivity_along_the_field": 11.2, "vibrations_that_give_most": [{"frequency_cm-1": 189, "part_pm_per_V": -2.25, "kinetic_energy": "70% on Mg and 25% on Se"}, {"frequency_cm-1": 193, "part_pm_per_V": 0.88, "kinetic_energy": "80% on Se"}, {"frequency_cm-1": 150, "part_pm_per_V": 0.74, "kinetic_energy": "76% on Na and 23% on Se"}]}, "r_pm_per_V": {"r22": -1.53, "r32": 0.5, "r52": -0.41, "r61": -0.3, "r41": 0.24, "r43": 0.19, "r63": -0.07, "r12": -0.04}, "electrons_parts_pm_per_V": {"r22": -1.6, "r32": 0.45, "r52": -0.13, "r61": 0.24, "r41": -0.13, "r43": 0.4}, "ions_parts_pm_per_V": {"r22": 0.07, "r32": 0.05, "r52": -0.28, "r61": -0.54, "r41": 0.37, "r43": -0.21}, "refractive_indices_for_light_polarised": {"at θ = 14° from z and φ = 0° from x": 2.181, "at θ = 76° from z and φ = 180° from x": 2.255, "along b": 2.328}}, "ground_state": {"method": "r²SCAN", "program": "dft", "energy_above_hull_meV_per_atom": 0, "magnetic_order": "none"}, "notes_on_the_results": {"notes": ["The electrons' response keeps r²SCAN's own gap, which is about 2.4 eV on its k-mesh, though a mesh can miss the band edges. The cell is clamped, as above its acoustic resonances, so the part that a piezoelectric strain adds is left out.", "The product n³r is largest for about the same light and field as r.", "The ratio of n³r to the clamped permittivity along the field is largest for about the same light and field as r."]}, "run_times": {"this_property": ["r²SCAN DFPT Raman tensors and χ⁽²⁾ with their ground state (13 atoms, 4×4×4 k-mesh, further k-points of its own for the field's response): 8.7 min on 16 vCPUs (AMD EPYC).", "r²SCAN DFPT Γ-point phonons, permittivity and Born charges with their ground state (13 atoms, 48 k-points, further k-points of its own for the field's response): 69 s on 16 vCPUs (AMD EPYC).", "Together these used 2.6 vCPU-hours."]}}